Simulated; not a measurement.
{"title": "Co-reactant's ligand exchange, on hydroxylated wurtzite ZnO(0001), with 5.6 bridging OH per nm²: first InMe₃ binds at O–H and loses Me as CH₄; and in this step H₂O replaces the grafted group's Me with OH, releasing CH₄", "sort": "co-reactant's ligand exchange", "process": "Steps of this sort occur in a co-reactant's half-cycle of atomic layer deposition. These molecules and this surface are one of many combinations that were calculated for comparison, and need not be a working process.", "equation": "O–InMe₂* + H₂O → O–InMe(OH)* + CH₄", "notation": "A star marks what is bound to the surface. The atoms before a grafted atom count the surface's hydrogens that its ligands have taken, and it may be bonded to more. Me is methyl.", "surface": "hydroxylated wurtzite ZnO(0001), with 5.6 bridging OH per nm², carrying the product of O–H* + InMe₃ → O–InMe₂* + CH₄. Its In atom is bonded to one O and one OH of the face's own", "molecules": ["InMe₃, trimethylindium (TMIn)", "H₂O, water", "CH₄, methane"], "series": [{"series": "on several surfaces: first InMe₃ binds at X–H and loses Me as CH₄; and in this step H₂O replaces the grafted group's Me with OH, releasing CH₄", "what_changes": "the surface", "here": "hydroxylated wurtzite ZnO(0001), with 5.6 bridging OH per nm²"}, {"series": "on hydroxylated wurtzite ZnO(0001), with 5.6 bridging OH per nm²: first MMe₃ binds at O–H and loses Me as CH₄; and in this step H₂O replaces the grafted group's Me with OH, releasing CH₄", "what_changes": "the central atom M", "here": "In"}, {"series": "on hydroxylated wurtzite ZnO(0001), with 5.6 bridging OH per nm²: first InL₃ binds at O–H and loses L as HL; and in this step H₂O replaces the grafted group's L with OH, releasing HL", "what_changes": "the ligand L", "here": "Me"}, {"series": "on hydroxylated wurtzite ZnO(0001), with 5.6 bridging OH per nm²: first a precursor of In binds at O–H and loses Me as CH₄; and in this step H₂O replaces the grafted group's Me with OH, releasing CH₄", "what_changes": "the rest of the precursor", "here": "InMe₃"}], "method": {"slab": "The slab was cut from the bulk crystal, with 4 bilayers, of which the lowest 2 are held. It has one OH for every two top Zn, at places that were sought with the learned potential PET-MAD and ranked in r²SCAN+rVV10. Its back has H on half of the O, which fills its bands. The cell has r²SCAN+rVV10's own lattice constants. The slab is undoped, so the field of the crystal's spontaneous polarisation isn't screened by carriers. For this record DFT relaxed all but the 54 held atoms of the slab's 122 (InZn₄₈C₂H₁₇O₅₄), in a periodic cell of 11.17 by 11.17 Å at 120° (1.08 nm²) that is 27.5 Å high.", "dft": "Plane-wave PAW DFT in our DFT code, with a cutoff of 540 eV (around which the plane waves fade out), the Γ point alone, Gaussian smearing of 0.01 eV and a dipole correction. Each gas is one molecule in a box, at the same cutoff. Structures were converged on r²SCAN+rVV10's own forces, to 0.03 eV/Å unless a doubt says otherwise, by our optimiser, in which a learned potential only chooses the next point. Each energy is then a single point with a search for lower electronic states, magnetic ones included. The values in HSE06-D3(BJ), rev-vdW-DF2, RPBE and ωB97M-V are such single points on r²SCAN+rVV10's structures, and not those methods' own minima or saddles. RPBE has no dispersion term, so can put a state that dispersion binds, as it does a large adsorbed molecule, far too high.", "search": "Paths were searched with the potential PET-MAD (PET-MAD-S 1.6, learned from r²SCAN without spin), with D3(BJ) added. From 5 choices of reacting atoms it relaxed 217 poses with the bonds half made, tried to climb from 32 of them to saddles, and drove the bonds from 20 other starts, and found 38 paths, repeats included. The choices were of these sorts: at the grafted In, with the molecule's hydrogen going straight to the Me; at the grafted In, with the molecule's proton passed on by an OH bonded to three Zn; at the grafted In, with the molecule's proton passed on by an OH bonded to one In and one Zn. A second learned potential made 168 further searches for saddles and relaxed 200 poses of the adsorbed gas. 6 of the lowest paths were then tried in DFT. The record gives one that runs downhill from the gas if there is one, and otherwise the lowest, preferring those without side reactions. Each saddle has a negative curvature in DFT, and was followed down on both sides. A lower path, or another reaction altogether, may exist. Any barrier between the gas and the path's start wasn't searched for in DFT.", "zero_point_terms": "They are harmonic, from the vibrations of 15 atoms at and around the reacting bonds, with all the others held. Each is for r²SCAN+rVV10's own states, and needn't suit a method whose value is between others.", "warnings": "The optimiser's points go through the program's interface for dynamics, which can warn of a trajectory's energy whenever the search jumps to an unrelated structure. A real change of electronic state at a given structure shows against its single point, and is then listed as a doubt."}, "known_errors": ["This sort of step missed our check against measurements. Against 4 measured apparent activation energies, of silanes with silica's OH and of water with Al–CH₃, with zero-point terms added, r²SCAN+rVV10 was off by 0.27 eV on average (31% of their mean size), and too low in 2. On the same structures the error was 0.26 eV (30%) in HSE06-D3(BJ), 0.28 eV (33%) in rev-vdW-DF2, 0.48 eV (56%) in RPBE. Of 5 differences over 0.3 eV between those cases, r²SCAN+rVV10 had the right sign in 3, and was off by 0.45 eV (55%) on average. One reference was measured in supercritical CO₂, and one is our slope through two measured rates. No barrier of a metal precursor, or on a nitride, was checked. As a rough test of energies, one molecule's ligand exchanges in r²SCAN+rVV10 released this share of a whole cycle's measured heat, which includes the film's condensation: 72% for Al₂O₃.", "In 97 random steps of this kind, searched with one potential, a second search with twice the tries found a path more than 0.1 eV lower, or one with no barrier, in 16, where barriers averaged 0.9 eV. Three slower ones hadn't ended, and neither search can find a mechanism that wasn't among its routes.", "On our structures, mostly of non-metals, VASP's single points repeated 133 of r²SCAN+rVV10's barriers to 0.008 eV on average (1% of their mean size), and 159 reaction energies to 0.012 eV (1%). A finer k-mesh moved such values by under 0.01 eV on average (under 1%), and by 0.17 eV at most.", "Energies are electronic ones, extrapolated to no smearing, with no zero-point, thermal or entropy terms and no spin–orbit coupling. They hold for this slab and coverage, and the slab's size wasn't varied for this case."], "reacting_bonds": {"site_and_mechanism": "at the grafted In, with the molecule's hydrogen going straight to the Me", "bonds_to_form": ["H124–C119", "In114–O123"], "bonds_to_break": ["O123–H124", "In114–C119"]}, "outcome": "One saddle was found on the path.", "values": [{"quantity": "barrier", "definition": "The energy of the saddle less that of the path's start.", "eV": {"r²SCAN+rVV10": 1.06, "HSE06-D3(BJ)": 1.15, "rev-vdW-DF2": 1.01, "RPBE": 1.03, "ωB97M-V": 1.21}, "agreement": "The slab's 4 methods with dispersion span 0.20 eV, or 19% of r²SCAN+rVV10's value.", "zero_point_term_to_add_eV": {"r²SCAN+rVV10": -0.09}}, {"quantity": "saddle's energy from the gas", "definition": "The energy of the saddle less that of the reactants apart. It's negative where the saddle lies below the gas's level.", "eV": {"r²SCAN+rVV10": -0.15, "HSE06-D3(BJ)": -0.01, "rev-vdW-DF2": -0.05, "RPBE": 0.4, "ωB97M-V": 0.12}, "agreement": "The slab's 4 methods with dispersion disagree on the sign, and span 0.27 eV, or 180% of r²SCAN+rVV10's value. RPBE, without dispersion, has the opposite sign to r²SCAN+rVV10.", "zero_point_term_to_add_eV": {"r²SCAN+rVV10": 0.01}}, {"quantity": "reverse barrier", "definition": "The energy of the saddle less that of the path's end.", "eV": {"r²SCAN+rVV10": 1.44, "HSE06-D3(BJ)": 1.41, "rev-vdW-DF2": 1.35, "RPBE": 1.33, "ωB97M-V": 1.59}, "agreement": "The slab's 4 methods with dispersion span 0.24 eV, or 17% of r²SCAN+rVV10's value.", "zero_point_term_to_add_eV": {"r²SCAN+rVV10": -0.14}}, {"quantity": "adsorption energy", "definition": "The energy of the path's start less that of the reactants apart. It's negative where the gas binds. The value includes a change of the surface's own, in which Zn94–O105 parted. Only places near the reacting sites were searched.", "eV": {"r²SCAN+rVV10": -1.2, "HSE06-D3(BJ)": -1.16, "rev-vdW-DF2": -1.05, "RPBE": -0.63, "ωB97M-V": -1.09}, "agreement": "The slab's 4 methods with dispersion agree on the sign, and span 0.15 eV, or 12% of r²SCAN+rVV10's value. RPBE, without dispersion, has the same sign as r²SCAN+rVV10.", "zero_point_term_to_add_eV": {"r²SCAN+rVV10": 0.1}}, {"quantity": "reaction energy", "definition": "The energy of the products apart less that of the reactants apart. It's negative where the step releases energy. The surface after was relaxed from this path's end, and may not be in its lowest form.", "eV": {"r²SCAN+rVV10": -1.29, "HSE06-D3(BJ)": -1.15, "rev-vdW-DF2": -1.21, "RPBE": -1.19, "ωB97M-V": -1.17}, "agreement": "The slab's 4 methods with dispersion agree on the sign, and span 0.14 eV, or 11% of r²SCAN+rVV10's value. RPBE, without dispersion, has the same sign as r²SCAN+rVV10.", "zero_point_term_to_add_eV": {"r²SCAN+rVV10": 0.09}}, {"quantity": "reaction energy to the lowest product found", "definition": "The same equation's energy, to the lowest product of a separate search over sites and conformers, which a learned potential proposed and DFT relaxed. No path to that product was calculated. This case's series take this value. Its route or site, before it relaxed: at the grafted In, with the molecule's proton passed on by an OH bonded to three Zn. In it O108 is bonded to H124, Zn101 and Zn91; In114 is bonded to O103, O123, C119 and O106; O123 is bonded to H125, Zn97 and In114; H124 is bonded to O108.", "eV": {"r²SCAN+rVV10": -1.37, "HSE06-D3(BJ)": -1.19, "rev-vdW-DF2": -1.22, "RPBE": -1.18, "ωB97M-V": -1.3}, "agreement": "The slab's 4 methods with dispersion agree on the sign, and span 0.18 eV, or 13% of r²SCAN+rVV10's value. RPBE, without dispersion, has the same sign as r²SCAN+rVV10."}, {"quantity": "reaction energy before anything leaves", "definition": "The energy of the path's end less that of the reactants apart.", "eV": {"r²SCAN+rVV10": -1.59, "HSE06-D3(BJ)": -1.42, "rev-vdW-DF2": -1.4, "RPBE": -0.92, "ωB97M-V": -1.47}, "agreement": "The slab's 4 methods with dispersion agree on the sign, and span 0.19 eV, or 12% of r²SCAN+rVV10's value. RPBE, without dispersion, has the same sign as r²SCAN+rVV10.", "zero_point_term_to_add_eV": {"r²SCAN+rVV10": 0.15}}, {"quantity": "desorption energy of what leaves", "definition": "The energy of the products apart less that of the path's end. It includes the surface's relaxation afterwards, and no barrier to it was searched for.", "eV": {"r²SCAN+rVV10": 0.3, "HSE06-D3(BJ)": 0.27, "rev-vdW-DF2": 0.19, "RPBE": -0.27, "ωB97M-V": 0.31}, "agreement": "The slab's 4 methods with dispersion agree on the sign, and span 0.12 eV, or 40% of r²SCAN+rVV10's value. RPBE, without dispersion, has the opposite sign to r²SCAN+rVV10.", "zero_point_term_to_add_eV": {"r²SCAN+rVV10": -0.06}}], "rate_constants": {"about": "log₁₀ of rates in s⁻¹ over one saddle at one site, by harmonic transition-state theory. Each takes its method's energies, and r²SCAN+rVV10's quantum vibrations of the atoms that the zero-point terms cover, with those under 50 cm⁻¹ raised to that. The spread is that of the methods with dispersion. It isn't the whole error, since tunnelling, other paths, anharmonic motion and the other atoms' entropy are left out. None is given where a barrier is too low for the theory, or from a molecule that the method binds by under 3kT. They haven't been checked against measurements, and aren't rates of growth or etching.", "tables": [{"of": "From the gas over the saddle. It's for a free site and an ideal gas at 1 Torr, and holds while adsorbed molecules mostly desorb again. None is given where they would mostly fill the site.", "rates": [{"celsius": 200, "log10_per_second": {"r²SCAN+rVV10": null, "HSE06-D3(BJ)": null, "rev-vdW-DF2": 1.8, "RPBE": -3.0, "ωB97M-V": 0.0}}, {"celsius": 300, "log10_per_second": {"r²SCAN+rVV10": 2.5, "HSE06-D3(BJ)": 1.4, "rev-vdW-DF2": 1.7, "RPBE": -2.3, "ωB97M-V": 0.2}, "spread_in_decades": 2.3}, {"celsius": 400, "log10_per_second": {"r²SCAN+rVV10": 2.3, "HSE06-D3(BJ)": 1.3, "rev-vdW-DF2": 1.6, "RPBE": -1.8, "ωB97M-V": 0.3}, "spread_in_decades": 2.0}]}, {"of": "From the path's start over the saddle. The molecule can desorb instead, so this doesn't rank gases by how readily they react.", "rates": [{"celsius": 100, "log10_per_second": {"r²SCAN+rVV10": -0.8, "HSE06-D3(BJ)": -2.1, "rev-vdW-DF2": -0.1, "RPBE": -0.5, "ωB97M-V": -2.9}, "spread_in_decades": 2.8}, {"celsius": 200, "log10_per_second": {"r²SCAN+rVV10": 2.0, "HSE06-D3(BJ)": 1.0, "rev-vdW-DF2": 2.5, "RPBE": 2.2, "ωB97M-V": 0.3}, "spread_in_decades": 2.2}, {"celsius": 300, "log10_per_second": {"r²SCAN+rVV10": 3.8, "HSE06-D3(BJ)": 2.9, "rev-vdW-DF2": 4.2, "RPBE": 4.0, "ωB97M-V": 2.4}, "spread_in_decades": 1.8}, {"celsius": 400, "log10_per_second": {"r²SCAN+rVV10": 5.0, "HSE06-D3(BJ)": 4.3, "rev-vdW-DF2": 5.4, "RPBE": 5.2, "ωB97M-V": 3.9}, "spread_in_decades": 1.5}]}, {"of": "Backwards from the path's end over the saddle. The molecule can desorb instead, so this doesn't rank gases by how readily they react.", "rates": [{"celsius": 100, "log10_per_second": {"r²SCAN+rVV10": -5.4, "HSE06-D3(BJ)": -5.0, "rev-vdW-DF2": -4.2, "RPBE": null, "ωB97M-V": -7.5}, "spread_in_decades": 3.3}, {"celsius": 200, "log10_per_second": {"r²SCAN+rVV10": -1.7, "HSE06-D3(BJ)": -1.4, "rev-vdW-DF2": -0.7, "RPBE": null, "ωB97M-V": -3.3}, "spread_in_decades": 2.6}, {"celsius": 300, "log10_per_second": {"r²SCAN+rVV10": 0.7, "HSE06-D3(BJ)": 1.0, "rev-vdW-DF2": null, "RPBE": null, "ωB97M-V": -0.6}}, {"celsius": 400, "log10_per_second": {"r²SCAN+rVV10": 2.4, "HSE06-D3(BJ)": 2.7, "rev-vdW-DF2": null, "RPBE": null, "ωB97M-V": 1.3}}]}]}, "states": {"about": "All of these are r²SCAN+rVV10's, unless a key names another method. An atom's number is its place in the cell, and a bonded neighbour is any atom within about 1.3 times the sum of the covalent radii, which at a saddle can be a mere contact. Energies count from the surface before the step, with any arriving gas far away. An imaginary wavenumber is from DFT's curvature along a direction that the optimiser's model gave, so its size is a lower limit. Stiff vibrations are the harmonic ones above 1300 cm⁻¹, of the atoms around the reacting bonds alone. A slab's gap and edges are those of the whole thin slab at its k-points, surface states and underside included, so they aren't the material's own. Where a molecule has no bound empty level, its LUMO is a state of its box. The dipole is the whole cell's, and is positive where its positive end is on top.", "in_order": [{"state": "the surface before the step", "is": "a minimum", "lengths_Å": {"In114–C119": 2.16}, "bonded_neighbours_Å": {"In114": "O103 2.12, O106 2.18, C119 2.16, C115 2.17", "C119": "H121 1.09, H120 1.09, H122 1.09, In114 2.16"}, "bader_charges_e": {"In114": 1.48, "C119": -0.36}, "gap_eV": {"r²SCAN+rVV10": 1.59, "HSE06-D3(BJ)": 2.87}, "band_edges_from_the_vacuum_eV": {"r²SCAN+rVV10": {"highest_filled": -5.21, "lowest_empty": -3.62}, "HSE06-D3(BJ)": {"highest_filled": -6.01, "lowest_empty": -3.14}}, "dipole_e_Å": -0.24}, {"state": "the arriving gas", "is": "a molecule of H₂O", "lengths_Å": {"O123–H124": 0.96}, "stiff_vibrations_per_cm": [1642, 3811, 3913], "bonded_neighbours_Å": {"O123": "H124 0.96, H125 0.96", "H124": "O123 0.96"}, "bader_charges_e": {"O123": -1.13, "H124": 0.57}, "homo_lumo_gap_eV": {"r²SCAN+rVV10": 7.22, "HSE06-D3(BJ)": 7.97}}, {"state": "the path's start", "is": "a minimum", "energy_eV": -1.2, "lengths_Å": {"H124–C119": 2.93, "In114–O123": 4.18, "O123–H124": 0.97, "In114–C119": 2.16}, "bonded_neighbours_Å": {"In114": "O103 2.10, O106 2.22, C119 2.16, C115 2.17", "C119": "H120 1.09, H121 1.09, H122 1.09, In114 2.16", "O123": "H124 0.97, H125 1.05, Zn94 2.02", "H124": "O123 0.97"}, "bader_charges_e": {"In114": 1.46, "C119": -0.37, "O123": -1.25, "H124": 0.6, "sum over the atoms from the gas": 0.0}, "gap_eV": {"r²SCAN+rVV10": 1.61, "HSE06-D3(BJ)": 2.92}, "dipole_e_Å": -0.23, "other_bonds_since_the_reactants": "Zn94–O123 formed, and Zn94–O105 parted"}, {"state": "the saddle", "is": "a saddle", "energy_eV": -0.15, "lengths_Å": {"H124–C119": 1.34, "In114–O123": 3.38, "O123–H124": 1.32, "In114–C119": 2.48}, "angles_deg": {"O123–H124–C119": 158, "In114–C119–H124": 72, "H124–O123–In114": 36, "C119–In114–O123": 50}, "imaginary_wavenumber_per_cm": 1097, "bonded_neighbours_Å": {"In114": "O103 2.03, O106 2.08, C115 2.15, C119 2.48", "C119": "H121 1.09, H122 1.10, H120 1.10, H124 1.34, In114 2.48", "O123": "H125 0.98, Zn94 1.93", "H124": "C119 1.34"}, "bader_charges_e": {"In114": 1.6, "C119": -0.41, "O123": -1.25, "H124": 0.42}, "gap_eV": {"r²SCAN+rVV10": 1.61, "HSE06-D3(BJ)": 2.92}, "dipole_e_Å": -0.19, "other_bonds_since_the_reactants": "Zn94–O123 formed, and Zn94–O105 and Zn95–O103 parted"}, {"state": "the path's end", "is": "a minimum", "energy_eV": -1.59, "lengths_Å": {"H124–C119": 1.09, "In114–O123": 2.2, "O123–H124": 2.6, "In114–C119": 3.48}, "bonded_neighbours_Å": {"In114": "O103 2.06, O106 2.11, O123 2.20, C115 2.15", "C119": "H121 1.09, H122 1.09, H124 1.09, H120 1.09", "O123": "H125 0.98, Zn94 1.99, In114 2.20", "H124": "C119 1.09"}, "bader_charges_e": {"In114": 1.64, "C119": -0.05, "O123": -1.27, "H124": 0.02}, "gap_eV": {"r²SCAN+rVV10": 1.59, "HSE06-D3(BJ)": 2.81}, "dipole_e_Å": -0.26, "other_bonds_since_the_reactants": "Zn94–O123 formed, and Zn94–O105 and Zn95–O103 parted"}, {"state": "the surface after the step", "is": "a minimum", "lengths_Å": {"In114–O123": 2.19}, "stiff_vibrations_per_cm": [1454, 1457, 3044, 3138, 3142, 3309, 3451], "bonded_neighbours_Å": {"In114": "O103 2.06, O106 2.11, O123 2.19, C115 2.15", "O123": "H125 0.98, Zn94 1.98, In114 2.19"}, "bader_charges_e": {"In114": 1.64, "O123": -1.27}, "gap_eV": {"r²SCAN+rVV10": 1.58, "HSE06-D3(BJ)": 2.79}, "band_edges_from_the_vacuum_eV": {"r²SCAN+rVV10": {"highest_filled": -5.24, "lowest_empty": -3.66}, "HSE06-D3(BJ)": {"highest_filled": -6.03, "lowest_empty": -3.24}}, "dipole_e_Å": -0.27, "other_bonds_since_the_reactants": "Zn94–O123 formed, and Zn94–O105 and Zn95–O103 parted"}, {"state": "the leaving gas", "is": "a molecule of CH₄", "lengths_Å": {"H124–C119": 1.09}, "bonded_neighbours_Å": {"C119": "H122 1.09, H124 1.09, H120 1.09, H121 1.09", "H124": "C119 1.09"}, "bader_charges_e": {"C119": 0.02, "H124": -0.01}, "homo_lumo_gap_eV": {"r²SCAN+rVV10": 9.74, "HSE06-D3(BJ)": 10.18}}]}, "structures": {"about": "Positions in Å of the reacting groups and the atoms that hold them, with the vacuum along +z. The slab is periodic in its plane, so two bonded atoms may be printed a cell apart. The minima and saddles are r²SCAN+rVV10's.", "the path's start": "Zn94 0.83 4.81 15.41; O103 -0.21 9.51 16.63; O106 -1.56 6.73 17.31; In114 -0.92 8.58 18.37; C115 -2.82 9.54 18.79; C119 0.83 7.81 19.39; H120 1.27 8.56 20.05; H121 0.59 6.93 19.98; H122 1.57 7.53 18.64; O123 0.50 4.77 17.40; H124 0.09 5.63 17.57; H125 -0.35 4.15 17.47", "the saddle": "Zn94 0.86 4.81 15.50; O103 -0.38 9.11 16.82; O106 -1.95 6.43 17.29; In114 -0.69 7.74 18.30; C115 -1.13 8.04 20.37; C119 1.69 7.05 18.47; H120 1.74 8.12 18.23; H121 1.78 6.93 19.55; H122 2.59 6.63 18.01; O123 0.79 4.83 17.43; H124 1.00 6.03 17.95; H125 -0.05 4.41 17.67", "the path's end": "Zn94 0.84 4.89 15.51; O103 -0.38 8.84 16.88; O106 -2.36 6.38 17.26; In114 -0.62 7.21 18.11; C115 -0.41 7.34 20.25; C119 2.75 8.07 18.28; H120 1.97 8.80 18.03; H121 3.05 8.18 19.32; H122 3.61 8.22 17.64; O123 0.47 5.45 17.38; H124 2.37 7.05 18.12; H125 -0.18 4.75 17.61"}, "run_times": ["search for the lowest product with the learned potential PET-MAD and D3(BJ), 2 runs (125 to 127 atoms): 432 to 503 s each on 16 vCPUs (AMD EPYC).", "first guesses at the step's saddles with the learned potential PET-MAD and D3(BJ), 2 runs (125 to 127 atoms): 508 to 511 s each on 16 vCPUs (AMD EPYC).", "relaxations with a learned potential, and not DFT, 3 runs (120 to 125 atoms): 39 to 58 s each on one shared H100.", "checks of the proposed structures with the learned potential PET-MAD and D3(BJ), 3 runs (125 to 127 atoms): 37 to 142 s each on 8 vCPUs (AMD EPYC, Intel Xeon).", "r²SCAN+rVV10 relaxation in our DFT code, with the learned potential PET-MAD choosing the steps, 15 runs (114 to 125 atoms): 33 to 179 s each on 16 vCPUs (AMD EPYC, Intel Xeon).", "r²SCAN+rVV10 single point in our DFT code, with a search for lower electronic states, 18 runs (114 to 125 atoms): 41 to 126 s each on 16 vCPUs (AMD EPYC, Intel Xeon).", "r²SCAN+rVV10 relaxation of a molecule in our DFT code, with the learned potential PET-MAD choosing the steps, 4 runs (3 to 13 atoms): 12 to 31 s each on 8 vCPUs (AMD EPYC).", "r²SCAN+rVV10 single point of a molecule in our DFT code, with a search for lower electronic states, 4 runs (3 to 13 atoms): 15 to 24 s each on 8 vCPUs (AMD EPYC).", "search for the step's paths with the learned potential PET-MAD and D3(BJ) (125 atoms): 5,771 s on 16 vCPUs (AMD EPYC).", "searches for saddles and their ends with a learned potential, and not DFT, 3 runs (125 atoms): 32 to 420 s each on one shared H100.", "turning groups about their bonds, with no energies: 2 s on 4 vCPUs (AMD EPYC).", "r²SCAN+rVV10 search for saddles and their ends in our DFT code, with the learned potential PET-MAD choosing the steps (125 atoms): 768 s on 16 vCPUs (AMD EPYC).", "rev-vdW-DF2 single point in our DFT code, with a search for lower electronic states, 2 runs (120 to 122 atoms): 37 to 80 s each on 16 vCPUs (AMD EPYC, AMD EPYC 9755).", "RPBE single point in our DFT code, with a search for lower electronic states, 2 runs (120 to 122 atoms): 40 to 86 s each on 16 vCPUs (AMD EPYC).", "HSE06-D3(BJ) single point in our DFT code, with a search for lower electronic states, 2 runs (120 to 122 atoms): 187 to 315 s each on 16 vCPUs (AMD EPYC, Intel Xeon).", "ωB97M-V single point in our DFT code, with a search for lower electronic states, 2 runs (120 to 122 atoms): 671 to 1,001 s each on 16 vCPUs (AMD EPYC, Intel Xeon).", "rev-vdW-DF2 single point of a molecule in our DFT code, with a search for lower electronic states, 2 runs (3 to 5 atoms): 11 to 20 s each on 8 vCPUs (AMD EPYC).", "RPBE single point of a molecule in our DFT code, with a search for lower electronic states, 2 runs (3 to 5 atoms): 6 to 11 s each on 8 vCPUs (AMD EPYC).", "HSE06-D3(BJ) single point of a molecule in our DFT code, with a search for lower electronic states, 2 runs (3 to 5 atoms): 12 to 19 s each on 8 vCPUs (AMD EPYC).", "ωB97M-V single point of a molecule in our DFT code, with a search for lower electronic states, 2 runs (3 to 5 atoms): 34 to 53 s each on 8 vCPUs (AMD EPYC).", "rev-vdW-DF2 single points on 4 structures in our DFT code, with a search for lower electronic states (125 atoms): 206 s on 16 vCPUs (AMD EPYC).", "RPBE single points on 4 structures in our DFT code, with a search for lower electronic states (125 atoms): 893 s on 16 vCPUs (Intel Xeon).", "HSE06-D3(BJ) single points on 4 structures in our DFT code, with a search for lower electronic states (125 atoms): 2,749 s on 16 vCPUs (Intel Xeon).", "ωB97M-V single points on 4 structures in our DFT code, with a search for lower electronic states (125 atoms): 4,457 s on 16 vCPUs (Intel Xeon).", "r²SCAN+rVV10 force constants by finite differences in our DFT code, 5 runs (120 to 125 atoms): 378 to 1,140 s each on 16 vCPUs (AMD EPYC, Intel Xeon, Intel Xeon 6975P-C).", "r²SCAN+rVV10 force constants by finite differences in our DFT code, 2 runs (3 to 5 atoms): 35 to 93 s each on 8 vCPUs (AMD EPYC)."]}